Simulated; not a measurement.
{"series": "Guests making the same hops into vacancies of amorphous Cu₅₀Zr₅₀, in which only the guest changes", "guest": "Ga", "host": "amorphous Cu₅₀Zr₅₀", "what": "One Ga atom on a site of Cu or Zr, hopping into a vacancy of that site's element beside it. A real glass needn't diffuse by vacancies, which can close up, above all when it's warm.", "method": "Plane-wave PAW DFT in our DFT code, in neutral cells at the host's own lattice, with a Gaussian smearing of 0.1 eV and no vibrational terms. r²SCAN relaxed the atoms to about 0.025 eV/Å, and ran climbing-image elastic bands to 0.06, at the one k-point (¼, ¼, ¼) and without the program's default test that a top has only one unstable direction. Its energies are single points with a search for lower electronic states, on a shifted 2×2×2 mesh, with a smooth cutoff centred on 510 eV, and are extrapolated to no smearing. PBEsol and RPBE have the same structures, scaled to the host's volume in that functional, with no relaxation or search of their own, so a very low barrier can come out negative. They start from r²SCAN's state, or for a foreign guest from V to Ni afresh, with a moment on it.", "search": "The learned potential PET-MAD-S 1.6 tried 96 random vacancies, each with up to three of its nearest like atoms. 54 stayed open at both ends of a hop with a barrier, and each took its easiest such hop. r²SCAN ran 12 of them for the host's own atom, and these are among those that it confirmed. So they aren't a fair sample of all its sites, and probably favour that atom over a guest. A guest starts from that atom's band. The potential also relaxed three bowed paths for it, and r²SCAN ran the lowest that went another way, if that was about as low. Other neighbours' hops, and the vacancy's way back round the guest, weren't tried.", "definitions": "The substitution energy is that of exchanging a host atom for the guest, with both elements as reservoirs. It and the binding count from any lower state to which the host relaxed once its atom was put back (host_settled_by_eV). A vacancy's formation energy is against its own element too. The binding is positive where the guest makes the vacancy cheaper to form. The barrier is the path's top over its start. The activation over the host's own atom is the guest's barrier, less that atom's on the same hop and less the binding. An element's reference is its crystal, relaxed in each functional: orthorhombic (α) Ga; face-centred cubic Cu; hexagonal close-packed Zr. A rate is (kT/h) exp(−barrier/kT), with that prefactor assumed, for a guest that is already at the start. It ignores the hop back, and so is no rate of diffusion. Neighbours lie within 0.45 Å of the sum of the two covalent radii. Charges and volumes are Bader's, and are null where the program warned of unstable basins at or beside the guest, and for Be, whose charges proved erratic. Moments are Hirshfeld's, and in a host that is otherwise no magnet a small one on the cell alone may be an artefact. atoms_near lists those within 3.6 Å of the guest, by their x, y and z from it in Å. band is at the one k-point, and gives each image's distance of the guest from its start in Å, and its energy in eV. Of the other bands, an unfinished one was usually stopped as too high, so its top is no saddle, and one to no well ends under 0.05 eV below its top. band's_warnings are the program's own codes. estimated_change_at_a_relaxed_volume_eV comes from the pressures and the bulk modulus, and isn't included in any value.", "lab_check": "This missed its check. In 14 cases in glasses of metals alone, changes between guests in the main method's mean activation over the host's own atom were set against those in measured activation energies of diffusion (Hahn et al., 1987; Dörner and Mehrer, 1991; Sharma et al., 1994; Faupel et al., 2003). They were off by a mean of 0.28 eV, or 99% of their measured size, and 3 of the 6 over 0.3 eV had the right sign. No barrier, binding, substitution energy or vacancy's energy was checked by itself.", "known_errors": "Sites differ, and one guest's barriers in one host scatter by a median 60% of their mean. A missed path leaves a barrier too high. Twice as many bowed paths from another seed moved 48 barriers by a mean of 0.000 eV (0.0% of their mean size). Going from the one k-point to the mesh moved 1309 barriers of voids and vacancies by a mean of 0.05 eV (5% of their mean size), and a 3×3×3 mesh then moved 16 voids' barriers by a mean of 0.02 eV (1% of their mean size). VASP's r²SCAN, on the same structures, differed from 23 barriers by a mean of 0.005 eV (0.5% of their mean size). The test of a top's order left 13 voids' barriers unchanged, 12 of them in metallic glasses. Three more, in trial cells of nitrides, gave no comparison, as the repeat found a lower start. No larger cell was tried.", "the_host": {"cells": "3 periodic cells with no surface, chosen from four or five for a low energy and no strong Bragg peak, though so small a cell can be partly ordered or demixed. Learned potentials quenched them from the melt (NEP89, under 1 GPa, at about 1 and 6 K/ps). The learned PET-MAD-S 1.6 annealed each briefly and kept whichever of 530 or more local disturbances, swaps of unlike atoms among them, lowered it, and r²SCAN relaxed it to about zero stress. Such a glass can still settle further, and a deposited film can be more porous, less pure or crystalline.", "atoms_in_a_cell": {"Cu": 50, "Zr": 50}, "in_r²SCAN_without_spin": {"density_g_cm3": 7.39, "one_cell's_rough_bulk_modulus_GPa": 120, "states_at_the_Fermi_level_per_eV_and_atom": 0.82}}, "over_the_hops": {"on_Cu_sites": {"substitution_energy_eV": {"count": 3, "mean": {"r²SCAN": -0.85, "PBEsol": -0.79, "RPBE": -0.69}, "r²SCAN's_range": [-1.04, -0.61], "r²SCAN's_standard_error": 0.13, "methods'_agreement_beyond_0.05_eV": {"on_each_member's_sign": {"agree": 3, "disagree": 0}, "on_each_pair's_order": {"agree": 3, "disagree": 0}}}, "binding_to_the_vacancy_eV": {"count": 1, "mean": {"r²SCAN": 0.0, "PBEsol": -0.01, "RPBE": 0.03}, "methods'_agreement_beyond_0.05_eV": {"on_each_member's_sign": {"agree": 0, "disagree": 0, "too_close_to_tell": 1}}}, "barrier_eV": {"count": 1, "mean": {"r²SCAN": 0.29, "PBEsol": 0.34, "RPBE": 0.35}, "methods'_agreement_beyond_0.05_eV": {"on_each_member's_sign": {"agree": 1, "disagree": 0}}}, "activation_over_the_host's_own_atom_eV": {"count": 1, "mean": {"r²SCAN": -0.28, "PBEsol": -0.24, "RPBE": -0.18}, "methods'_agreement_beyond_0.05_eV": {"on_each_member's_sign": {"agree": 1, "disagree": 0}}}}, "on_Zr_sites": {"substitution_energy_eV": {"count": 1, "mean": {"r²SCAN": -0.37, "PBEsol": -0.41, "RPBE": -0.29}, "methods'_agreement_beyond_0.05_eV": {"on_each_member's_sign": {"agree": 1, "disagree": 0}}}, "binding_to_the_vacancy_eV": null, "barrier_eV": null, "activation_over_the_host's_own_atom_eV": null}}, "hops": [{"hop": 1, "cell": 1, "between_sites_of": "Cu", "doubts": ["Some of these results are doubtful; see the notes after them."], "barrier_eV": {"r²SCAN": 0.29, "PBEsol": 0.34, "RPBE": 0.35}, "end_over_start_eV": {"r²SCAN": 0.26, "PBEsol": 0.34, "RPBE": 0.41}, "substitution_energy_eV": {"r²SCAN": -0.61, "PBEsol": -0.59, "RPBE": -0.51}, "binding_to_the_vacancy_eV": {"r²SCAN": 0.0, "PBEsol": -0.01, "RPBE": 0.03}, "activation_over_the_host's_own_atom_eV": {"r²SCAN": -0.28, "PBEsol": -0.24, "RPBE": -0.18}, "barrier_of_the_host's_own_atom_eV": {"r²SCAN": 0.57, "PBEsol": 0.59, "RPBE": 0.5}, "vacancy's_formation_energy_with_no_guest_eV": {"r²SCAN": 0.63, "PBEsol": 0.57, "RPBE": 0.49}, "log10_of_the_hop's_rate_per_s": {"100 °C": {"r²SCAN": 9.0, "PBEsol": 8.3, "RPBE": 8.1, "spread": 0.9}, "400 °C": {"r²SCAN": 11.0, "PBEsol": 10.6, "RPBE": 10.5, "spread": 0.5}}, "in_r²SCAN": {"with_no_vacancy": {"distance_from_the_site_Å": 0.1, "neighbours": {"Cu": {"count": 4, "shortest_Å": 2.41, "mean_Å": 2.61}, "Zr": {"count": 6, "shortest_Å": 2.77, "mean_Å": 2.83}}, "charge_e": -0.86, "volume_Å³": 18.4, "moment_μB": 0.0}, "at_the_start": {"neighbours": {"Cu": {"count": 3, "shortest_Å": 2.61, "mean_Å": 2.71}, "Zr": {"count": 6, "shortest_Å": 2.78, "mean_Å": 2.86}}, "charge_e": null, "moment_μB": 0.0, "atoms_near": "Cu -2.11 0.61 1.42; Cu 0.14 0.74 -2.62; Zr -2.22 0.90 -1.41; Cu 2.27 0.53 1.52; Zr 2.10 -1.83 -0.09; Zr 1.79 2.02 -0.82; Zr 0.15 -1.34 2.58; Zr -2.08 -2.00 0.54; Zr 0.04 1.94 2.22; Cu -1.21 2.94 0.08; Cu -0.69 -2.60 -1.75"}, "at_the_top": {"neighbours": {"Cu": {"count": 4, "shortest_Å": 2.43, "mean_Å": 2.67}, "Zr": {"count": 5, "shortest_Å": 2.76, "mean_Å": 2.92}}, "charge_e": -0.65, "volume_Å³": 20.2, "moment_μB": 0.0, "atoms_near": "Cu -0.91 -2.18 -0.55; Cu -0.12 1.91 -1.52; Zr 2.17 -1.03 1.37; Cu 0.21 -1.04 -2.62; Zr -2.24 1.78 0.08; Zr 2.35 0.36 -1.74; Cu 1.44 -2.46 -0.82; Zr -2.12 -1.14 1.76; Zr 1.52 2.58 0.57; Cu -1.72 0.40 -2.57; Cu -3.10 -0.80 -0.60"}, "moving_most_across_the_top": "the guest", "at_the_end": {"neighbours": {"Cu": {"count": 5, "shortest_Å": 2.39, "mean_Å": 2.56}, "Zr": {"count": 5, "shortest_Å": 2.78, "mean_Å": 2.95}}, "charge_e": -0.6, "volume_Å³": 18.8, "moment_μB": 0.0}, "jump_Å": 1.95, "neighbours_left_behind": 4, "other_atoms_that_moved_over_1_Å": [], "band": [[0.0, 0.0], [0.5, 0.12], [1.1, 0.3], [1.6, 0.34], [1.8, 0.32], [1.9, 0.27], [1.9, 0.25]], "moved_with_spin": false, "rise_in_the_cell's_pressure_from_start_to_top_GPa": 0.18, "estimated_change_at_a_relaxed_volume_eV": {"barrier": 0.01}}, "notes_on_the_results": {"doubts": ["The end lies under 0.05 eV below the top, on the band or in the single points, so the guest may fall straight back."]}}, {"hop": 2, "cell": 1, "between_sites_of": "Zr", "no_barrier": "Beside this guest, a host atom (Cu) moved into the vacancy, so the guest doesn't make this hop.", "no_binding": "The vacancy didn't stay open beside this guest.", "substitution_energy_eV": {"r²SCAN": -0.37, "PBEsol": -0.41, "RPBE": -0.29}, "barrier_of_the_host's_own_atom_eV": {"r²SCAN": 0.26, "PBEsol": 0.25, "RPBE": 0.29}, "vacancy's_formation_energy_with_no_guest_eV": {"r²SCAN": 2.32, "PBEsol": 2.31, "RPBE": 2.01}, "in_r²SCAN": {"with_no_vacancy": {"distance_from_the_site_Å": 0.1, "neighbours": {"Cu": {"count": 5, "shortest_Å": 2.61, "mean_Å": 2.68}, "Zr": {"count": 7, "shortest_Å": 2.98, "mean_Å": 3.15}}, "charge_e": -0.44, "volume_Å³": 18.8, "moment_μB": 0.0}, "at_the_start": {"neighbours": {"Cu": {"count": 5, "shortest_Å": 2.57, "mean_Å": 2.65}, "Zr": {"count": 6, "shortest_Å": 2.9, "mean_Å": 3.04}}, "charge_e": -0.62, "volume_Å³": 19.2, "moment_μB": 0.0, "cell's_moment_μB": 1.4}}}, {"hop": 3, "cell": 2, "between_sites_of": "Cu", "no_barrier": "Beside this guest, a host atom (Zr) moved into the vacancy, so the guest doesn't make this hop.", "no_binding": "The vacancy didn't stay open beside this guest.", "substitution_energy_eV": {"r²SCAN": -1.04, "PBEsol": -0.97, "RPBE": -0.87}, "barrier_of_the_host's_own_atom_eV": {"PBEsol": 1.83}, "vacancy's_formation_energy_with_no_guest_eV": {"PBEsol": 1.41, "RPBE": 1.33}, "in_r²SCAN": {"with_no_vacancy": {"distance_from_the_site_Å": 0.1, "neighbours": {"Cu": {"count": 1, "shortest_Å": 2.62, "mean_Å": 2.62}, "Zr": {"count": 9, "shortest_Å": 2.79, "mean_Å": 2.9}}, "charge_e": -1.53, "volume_Å³": 22.4, "moment_μB": 0.0, "cell's_moment_μB": 2.0}, "at_the_start": {"neighbours": {"Cu": {"count": 2, "shortest_Å": 2.4, "mean_Å": 2.68}, "Zr": {"count": 9, "shortest_Å": 2.77, "mean_Å": 2.97}}, "charge_e": -1.39, "volume_Å³": 22.2, "moment_μB": 0.0, "cell's_moment_μB": 0.6, "atoms_near": "Cu -1.94 1.33 -0.47; Zr 2.18 -1.26 1.15; Zr 0.88 -1.98 -1.87; Zr -2.05 -1.78 -0.93; Zr -0.14 0.57 2.86; Zr 2.44 0.66 -1.48; Zr 1.49 2.38 0.97; Cu 0.09 2.67 -1.30; Zr -0.64 0.61 -2.92; Zr -0.61 -2.45 1.88; Zr -2.76 -0.25 1.64"}}}, {"hop": 4, "cell": 3, "between_sites_of": "Cu", "no_barrier": "The guest hardly rests at its start, as its path rises by under 0.05 eV, on the band or in the single points.", "no_binding": "The pair falls from its start with hardly any barrier, so that is no resting place.", "doubts": ["Some of these results are doubtful; see the notes after them."], "substitution_energy_eV": {"r²SCAN": -0.89, "PBEsol": -0.81, "RPBE": -0.7}, "barrier_of_the_host's_own_atom_eV": {"r²SCAN": 0.12, "PBEsol": 0.07, "RPBE": 0.08}, "in_r²SCAN": {"with_no_vacancy": {"distance_from_the_site_Å": 0.1, "neighbours": {"Cu": {"count": 3, "shortest_Å": 2.42, "mean_Å": 2.51}, "Zr": {"count": 7, "shortest_Å": 2.7, "mean_Å": 2.88}}, "charge_e": -1.2, "volume_Å³": 19.6, "moment_μB": 0.0, "cell's_moment_μB": 1.8}, "at_the_start": {"neighbours": {"Cu": {"count": 1, "shortest_Å": 2.74, "mean_Å": 2.74}, "Zr": {"count": 7, "shortest_Å": 2.8, "mean_Å": 2.92}}, "charge_e": -1.2, "volume_Å³": 22.5, "moment_μB": 0.0}}, "notes_on_the_results": {"doubts": ["At the start, a host atom lies over 1 Å from its place in the hop of the host's own atom."]}}], "run_times": ["r²SCAN relaxations and elastic bands in our DFT code, for a hop into a vacancy, 6 runs (99 atoms): 26 to 51 s each on one H100.", "searches for lower electronic states, and single points in r²SCAN, PBEsol and RPBE, in our DFT code, 6 runs (99 to 100 atoms): 63 to 304 s each on one H200.", "a search for paths on the learned potential PET-MAD-S 1.6, 4 runs (99 atoms): 132 to 750 s each on 4 vCPUs (AMD EPYC).", "searches for lower electronic states, and single points in r²SCAN, PBEsol and RPBE, in our DFT code, 9 runs (99 to 100 atoms): 47 to 270 s each on one H100.", "r²SCAN relaxations in our DFT code, of a guest on the host's site, 4 runs (100 atoms): 162 to 180 s each on 8 vCPUs (AMD EPYC 9755).", "r²SCAN relaxations and elastic bands in our DFT code, for a hop into a vacancy, 2 runs (99 atoms): 30 to 34 s each on one H200.", "r²SCAN relaxation of an element's crystal in our DFT code, 3 runs (1 to 4 atoms): 9 to 23 s each on 8 vCPUs (AMD EPYC).", "PBEsol relaxation of an element's crystal in our DFT code, 3 runs (1 to 4 atoms): 7 to 18 s each on 8 vCPUs (AMD EPYC).", "RPBE relaxation of an element's crystal in our DFT code, 3 runs (1 to 4 atoms): 8 to 18 s each on 8 vCPUs (AMD EPYC)."]}